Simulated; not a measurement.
{"formula": "Ni15CuAl4", "space_group": "P4/mmm", "property": "magnetocrystalline anisotropy and orbital moments", "method": {"name": "r²SCAN with spin–orbit coupling, in the projected form, by second variation, summed by tetrahedra, without the spins' canting", "program": "dft", "known_error": "On 20 ferromagnetic metals in our tests, given their measured structures and orders, it had the measured easy direction for 16 and the anisotropy constant within a factor of two for 10, but another order can reverse its sign. r²SCAN has no unique form for spins that can tilt. On 60 random magnets with small cells, in the DFT code but with smearing, older PAW data and coarser k-meshes, the spin–orbit part in its multicollinear form, which we trust less, differed from the projected form's by a median of 21%, and had the other sign for 6."}, "notes": ["The anisotropy is for 0 K, and includes the dipolar energy. We haven't tested the orbital moments against measurements.", "An element's sites are numbered as they come in the structure.", "The remaining notes are on the crystal's structure and ground state.", "r²SCAN can give a metal moments that are too large, or that the real one lacks, and can choose the wrong order."], "caution": "Some of these results are doubtful; see the notes after them.", "structure": {"cell": {"a": 3.522, "c": 17.601}, "sites": [["Ni", "1a", 0, 0, 0], ["Ni", "2e", 0, 0.5, 0.5], ["Ni", "2g", 0, 0, 0.1993], ["Ni", "2g", 0, 0, 0.3997], ["Ni", "4i", 0, 0.5, 0.0989], ["Ni", "4i", 0, 0.5, 0.2993], ["Cu", "1c", 0.5, 0.5, 0], ["Al", "2h", 0.5, 0.5, 0.1989], ["Al", "2h", 0.5, 0.5, 0.3999]], "relaxed_in": "r²SCAN", "starting_structure": "a calculated one from the Alexandria database"}, "values": {"anisotropy_constant_MJ_per_m3": 0.0066, "anisotropy_energy_meV_per_magnetic_atom": 0.0006, "easy_axis": "c", "direction_is_clear_of_the_k_point_error": false, "spin_magnetisation_T": 0.3, "orbital_moments_μB": {"spins along c": {"Ni1": 0.047, "Ni2": 0.021, "Ni3": 0.021, "Ni4": 0.018, "Ni5": 0.033, "Ni6": 0.022, "Cu": 0.009}, "spins along a": {"Ni1": 0.038, "Ni2": 0.019, "Ni3": 0.024, "Ni4": 0.022, "Ni5": 0.036, "Ni6": 0.02, "Cu": 0.005}}}, "ground_state": {"method": "r²SCAN", "program": "dft", "energy_above_hull_meV_per_atom": 16, "magnetic_order": "ferromagnetic"}, "notes_on_the_results": {"notes": ["Spin–orbit coupling is added to the collinear state by second variation. In r²SCAN the spin moments within atomic spheres are Ni1 0.61, Ni2 0.37, Ni3 0.42, Ni4 0.37, Ni5 0.53, Ni6 0.37, Cu 0.07, Al1 −0.03, Al2 −0.03 μB.", "The easy axis comes out as c. Spins at right angles to it, along a, cost 0.0006 meV per magnetic atom more, so K = 0.0066 MJ/m³, to within about 0.0185 from the k-points and how they are summed. K is too near its error, so which direction is easier isn't settled.", "In meV per magnetic atom, the energy along a less that along c is made of +0.0029 from spin–orbit coupling in second variation with smearing, −0.0021 from removing the smearing and −0.0002 from the dipolar fields between the atoms (without a sample's shape). Half the change in each element's spin–orbit energy is Ni −0.0001, Cu +0.0035, Al +0.0000. That splits what two elements cause together equally between them, and would add up to the first part if second order were exact. The shares leave out what removing the smearing adds, so they are at best a rough guide to which element causes the anisotropy.", "Orbital moments are means over a site's atoms, projected on orthogonalised (Löwdin) atomic orbitals, in second variation, and positive where parallel to the atom's spin.", "The anisotropy field 2|K|/M would be 0.055 T and the hardness 0.30, but no field, magnetic hardness or energy product is given as a value, since K's sign isn't settled.", "The dipolar part is summed over the spin density of the run without spin–orbit coupling. It leaves out each atom's field on itself, taking an atom to be all the points that lie nearest to it.", "In its projected form, r²SCAN sees the spin density only along the direction that is being tested, so a tilt of the spins away from that direction has no exchange field. Symmetry lets the spins cant when they lie along some of these directions. The projected form leaves out the energy of that canting, which can exceed the whole anisotropy, and reverse its sign.", "The finest k-mesh has 2,904 points. The directions' energies are summed on it by tetrahedra, which have no smearing but converge more slowly with the k-mesh. The density, the spin and orbital moments and the elements' shares have a Gaussian smearing of 0.1 eV. The PAW data and the cutoff, of 528 eV, are the defaults of the DFT code."]}, "run_times": {"this_property": ["r²SCAN single point (20 atoms, 363 k-points, spin-polarised): 37 s on 8 vCPUs (Intel Xeon).", "NumPy and SciPy, dipolar sum over the spin density: 7 s on 8 vCPUs (Intel Xeon).", "r²SCAN single point with force-theorem magnetic anisotropy, continued from the converged state (20 atoms, 363 k-points, 2,904-point k-mesh for the non-self-consistent bands, spin-polarised): 7.5 min on 8 vCPUs (Intel Xeon).", "Together these used 66 vCPU-minutes."]}}